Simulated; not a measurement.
{"formula": "Y2NiIrAl", "space_group": "Imm2", "property": "electric field gradients and quadrupole couplings", "method": {"name": "r²SCAN", "program": "our DFT code", "known_error": "These runs use's own PAW data, which differ from the ground state's."}, "notes": ["The gradients are for atoms at rest. Vzz is the tensor's principal value of largest size. A coupling is the size of eQVzz/h, for the isotope's tabulated quadrupole moment Q (Stone, IAEA, INDC(NDS)-0833, 2021).", "Spin–orbit coupling is left out, which can move the gradients at and beside Ir. In our tests it moved some heavy elements' by next to nothing, and Bi's in Bi₂Se₃ by over half."], "caution": "Some of these results are doubtful; see the notes after them.", "structure": {"cell": {"a": 4.145, "b": 8.469, "c": 5.538}, "sites": [["Y", "4d", 0, 0.2996, 0], ["Ni", "2a", 0, 0, 0.2517], ["Ir", "2a", 0, 0, 0.7241], ["Al", "2b", 0, 0.5, 0.5003]], "relaxed_in": "r²SCAN", "starting_structure": "a calculated one from the Open Quantum Materials Database"}, "values": {"sites": {"Y": {"Vzz_1e21_V_per_m2": -6.81, "asymmetry": 0.8}, "Ni": {"Vzz_1e21_V_per_m2": 5.59, "asymmetry": 0.77, "isotope": "61Ni", "quadrupole_coupling_size_MHz": 21.9, "highest_NQR_line_MHz": 12.0}, "Ir": {"Vzz_1e21_V_per_m2": -28.6, "asymmetry": 0.88, "Vzz_axis": "along c (towards a neighbouring Ni)", "isotope": "191Ir", "quadrupole_coupling_size_MHz": 564, "highest_NQR_line_MHz": 316}, "Al": {"Vzz_1e21_V_per_m2": 3.37, "asymmetry": 0.62, "isotope": "27Al", "quadrupole_coupling_size_MHz": 11.9, "highest_NQR_line_MHz": 3.37}}}, "ground_state": {"method": "r²SCAN", "program": "our DFT code", "energy_above_hull_meV_per_atom": 3, "magnetic_order": "none"}, "notes_on_the_results": {"notes": ["By Löwdin's projections in our DFT code, Ir's d orbitals hold 8.17 electrons, and dxy + dx²−y² − (dxz + dyz)/2 − dz² is +0.08, with z along the axis of Vzz. These counts move charge from anions to cations, so they compare only between sites with like neighbours, and to about 0.03 electron. A positive imbalance makes Vzz more positive, but uneven p orbitals, which aren't counted, often outweigh it.", "The gradient at Ir is less sure than the known error says.", "The gradient at Ni is less sure than the known error says. In our repeats of gradients over 0.3 × 10²¹ V/m² that passed our other checks, our DFT code's and VASP's sizes differed by over a quarter at 17 of 48 sites of Ni, against 4% of the sites of most other elements.", "At Y, Ni and Al, a coarser mesh of k-points may change the gradient by up to a quarter, or by 0.04 × 10²¹ V/m² where it is small.", "Where the asymmetry is near 1, Vzz's sign and axis say little."]}, "run_times": {"this_property": ["Our DFT code, r²SCAN single point with electric field gradients (5 atoms, 4,000 k-points): 2.5 min on 4 vCPUs (Intel Xeon).", "Our DFT code, r²SCAN single point with electric field gradients on a coarser k-mesh as a check (5 atoms, 1,944 k-points): 2.3 min on 4 vCPUs (Intel Xeon).", "Our DFT code, r²SCAN single point (5 atoms, 864 k-points): 26 s on 4 vCPUs (AMD EPYC).", "Together these used 21 vCPU-minutes."]}}